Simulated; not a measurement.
{"formula": "FeNi3", "space_group": "C2/m", "property": "phonon-limited electrical resistivity", "method": {"name": "Harmonic phonons and their coupling to each spin's electrons by linear response in PBEsol, without spin–orbit coupling, and then the Boltzmann equation with the spins held in the ground state's order, whose result our own script scales to the converged plasma energies", "program": "dft", "known_error": "It leaves out magnons and disorder of the spins, and in our tests it gave 0.24 to 0.79 times the measured resistivities of seven magnets that are ordered at 300 K, and Fe's current a polarisation of 21%, against 77% measured in a film (arXiv:2412.20531)."}, "notes": ["Its metals are perfectly ordered here, and a real alloy of them may not be. The resistivity is the ordered model's. Scattering by disorder is left out, and can far outweigh the phonons', so the disordered alloy's may be many times higher.", "The mesh of phonons stands for a supercell 11 Å wide.", "The resistivity that is given without an axis is the inverse of the conductivity's mean over directions, any mean free path is a mean too, and each plasma energy a root mean square.", "The current is shared between the spins by Ziman's formula, as if only phonons scattered, and no collision flipped a spin.", "Magnons and disorder of the spins are left out. They add to the resistivity and mix the two spins' currents, the more so the nearer the ordering temperature is, which isn't calculated here.", "A magnet's phonons are interpolated plainly, with no correction from the mesh for the Fermi surface, which can put λ a fifth or more off.", "These numbers are for spins that are held in order, which can itself make directions differ. If the real crystal orders only below 300 K, or not at all, then at 300 K its current isn't polarised, and any disordered moments may scatter more than the phonons do.", "It's in PBEsol since we don't run r²SCAN's linear response on magnets.", "The remaining notes are on the crystal's structure and ground state.", "r²SCAN puts the magnetic metals Cr, Fe and Co too low in energy beside many of their compounds, so one that has been made can seem unstable, most of all where that element is among its competing phases.", "r²SCAN can give a metal moments that are too large, or that the real one lacks, and can choose the wrong order."], "caution": "Some of these results are doubtful; see the notes after them.", "values": {"resistivity_300K_microohm_cm": 2.3, "resistivity_by_axis_300K_microohm_cm": {"a": 2.4, "b": 2.2, "c": 2.3}, "current_weighted_mean_free_path_300K_nm": 63, "currents_spin_polarisation_towards_the_majority_percent": 91, "largest_size_of_that_polarisation_along_any_direction_percent": 94, "carriers_by_spin": {"majority": {"plasma_energy_eV": 5.0, "states_at_fermi_level_per_eV_per_atom": 0.17, "electron_phonon_coupling_lambda": 0.063, "transport_electron_phonon_coupling": 0.06}, "minority": {"plasma_energy_eV": 3.2, "states_at_fermi_level_per_eV_per_atom": 1.1, "electron_phonon_coupling_lambda": 0.52, "transport_electron_phonon_coupling": 0.55}}}, "structure": {"cell": {"a": 8.225, "b": 2.484, "c": 4.32, "beta": 99.79}, "sites": [["Fe", "2a", 0, 0, 0], ["Ni", "2d", 0, 0.5, 0.5], ["Ni", "4i", 0.2495, 0, 0.7445]], "relaxed_in": "r²SCAN", "starting_structure": "a calculated one from the Alexandria database"}, "ground_state": {"method": "r²SCAN", "program": "dft", "energy_above_hull_meV_per_atom": 83, "magnetic_order": "ferromagnetic"}, "notes_on_the_results": {"notes": ["The values aren't for the structure given, but for the one to which it relaxes again in PBEsol, where its volume is 2.6% smaller. The moments within its atoms' spheres are 15% below the ground state's, and its net moment is 4.45 μB per formula unit, against the ground state's 5.07.", "Any mean free path isn't scaled to the converged plasma energies, and its convergence wasn't checked. With an eighth of the points on the mesh for the Fermi surface, the resistivity differs by up to 4%. For any spin that carries much of the current, the full mesh's density of states is within 3% of the converged one. The phonons' own mesh wasn't refined. At q = (0, 0, 0.5), q = (0.5, 0.5, −0.5) and q = (1, 0, −0.5) in the reciprocal axes of the cell that is given, where a distortion would double the primitive cell, the phonons are merely interpolated, so an instability there could be missed.", "The remaining notes are on the crystal's structure and ground state.", "The crystal lies 83 meV per atom above another structure of this formula, a measured one (COD 9013941) in space group Pm-3m."]}, "run_times": {"this_property": ["PBEsol single point (4 atoms, 216 k-points, spin-polarised): 5 s on 4 vCPUs (Intel Xeon).", "PBEsol relaxation, 2 runs (4 atoms, spin-polarised): 16 s (960 k-points, 6 steps) and 37 s (5,120 k-points, 7 steps) on 16 vCPUs (Intel Xeon).", "PBEsol DFPT electron–phonon coupling with its ground state and Boltzmann resistivity (4 atoms, 972 k-points, 36-point q-mesh, 18,432-point fine k- and q-mesh, spin-polarised): 80 min on 60 vCPUs (Intel Xeon).", "Together these used 80 vCPU-hours."]}}